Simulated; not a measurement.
{"title": "Ligand's decomposition on a metal, on bare Al(111): first Cp is adsorbed alone; and in this step it breaks at its C–H bond", "sort": "ligand's decomposition on a metal", "process": "Steps of this sort occur in chemical vapour and atomic layer deposition. These molecules and this surface are one of many combinations that were calculated for comparison, and need not be a working process.", "equation": "C₅H₅* → C₅H₄* + H*", "notation": "A star marks what is bound to the surface.", "surface": "bare Al(111), carrying the product of CpH → C₅H₅* + H", "molecules": ["CpH, cyclopentadiene"], "series": [{"series": "on several surfaces: first Cp is adsorbed alone; and in this step it breaks at its C–H bond", "what_changes": "the surface", "here": "bare Al(111)"}, {"series": "on bare Al(111): first L is adsorbed alone; and in this step it breaks at its C–H bond", "what_changes": "the ligand L", "here": "Cp"}], "method": {"slab": "The slab was cut from the bulk crystal, with 4 atomic layers. The lowest 2 are held at the bulk's places. The cell has r²SCAN+rVV10's own lattice constants. For this record DFT relaxed all but the 32 held atoms of the slab's 74 (Al₆₄C₅H₅), in a periodic cell of 11.28 by 11.28 Å at 120° (1.10 nm²) that is 25 Å high.", "dft": "Plane-wave PAW DFT in our DFT code, with a cutoff of 510 eV (around which the plane waves fade out), a 3×3 mesh of k-points centred on Γ, Gaussian smearing of 0.2 eV and a dipole correction. Structures were converged on r²SCAN+rVV10's own forces, to 0.03 eV/Å unless a doubt says otherwise, by our optimiser, in which a learned potential only chooses the next point. Each energy is then a single point with a search for lower electronic states, magnetic ones included. The values in rev-vdW-DF2 and RPBE are such single points on r²SCAN+rVV10's structures, and not those methods' own minima or saddles. RPBE has no dispersion term, so can put a state that dispersion binds, as it does a large adsorbed molecule, far too high.", "search": "Paths were searched with the potential PET-MAD (PET-MAD-S 1.6, learned from r²SCAN without spin), with D3(BJ) added. From 6 choices of reacting atoms it relaxed 215 poses with the bonds half made, tried to climb from 34 of them to saddles, and drove the bonds from 20 other starts, and found 18 paths, repeats included. The choices were of these sorts: with the ligand's H brought to an Al atom bonded to several Al; with the ligand's H brought to an Al atom bonded to several Al and one C. A second learned potential made 144 further searches for saddles. 8 of the lowest paths were then tried in DFT. The record gives one that runs downhill from the gas if there is one, and otherwise the lowest, preferring those without side reactions. Each saddle has a negative curvature in DFT, and was followed down on both sides. A lower path, or another reaction altogether, may exist.", "zero_point_terms": "They are harmonic, from the vibrations of 10 atoms at and around the reacting bonds, with all the others held. Each is for r²SCAN+rVV10's own states, and needn't suit a method whose value is between others.", "warnings": "The optimiser's points go through the program's interface for dynamics, which can warn of a trajectory's energy whenever the search jumps to an unrelated structure. A real change of electronic state at a given structure shows against its single point, and is then listed as a doubt."}, "known_errors": ["This sort of step passed our check against measurements. Against 3 measured barriers to breaking a C–H bond of an alkyl or of formate, on Cu and Al, with zero-point terms added, r²SCAN+rVV10 was off by 0.17 eV on average (16% of their mean size), and too low in each. On the same structures the error was 0.20 eV (19%) in rev-vdW-DF2, 0.23 eV (22%) in RPBE. Of 2 differences over 0.3 eV between those cases, r²SCAN+rVV10 had the right sign in 2, and was off by 0.21 eV (30%) on average. One reference rests on a desorption peak with an assumed prefactor, and no other bond or metal was checked.", "In 97 random steps of this kind, searched with one potential, a second search with twice the tries found a path more than 0.1 eV lower, or one with no barrier, in 16, where barriers averaged 0.9 eV. Three slower ones hadn't ended, and neither search can find a mechanism that wasn't among its routes.", "On our structures, mostly of non-metals, VASP's single points repeated 133 of r²SCAN+rVV10's barriers to 0.008 eV on average (1% of their mean size), and 159 reaction energies to 0.012 eV (1%). A finer k-mesh moved such values by under 0.01 eV on average (under 1%), and by 0.17 eV at most.", "Energies are electronic ones, extrapolated to no smearing, with no zero-point, thermal or entropy terms and no spin–orbit coupling. They hold for this slab and coverage, and the slab's size wasn't varied for this case."], "reacting_bonds": {"site_and_mechanism": "with the ligand's H brought to an Al atom bonded to several Al", "bonds_to_break": ["C66–H71"], "pairs_that_the_search_drew_together": ["H71–Al62"], "bonds_free_to_break_or_stay": ["C67–Al51"]}, "outcome": "One saddle was found on the path.", "values": [{"quantity": "barrier", "definition": "The energy of the saddle less that of the surface before the step.", "eV": {"r²SCAN+rVV10": 2.07, "rev-vdW-DF2": 2.01, "RPBE": 2.09}, "agreement": "The slab's 2 methods with dispersion span 0.06 eV, or 3% of r²SCAN+rVV10's value.", "zero_point_term_to_add_eV": {"r²SCAN+rVV10": -0.24}}, {"quantity": "reverse barrier"}, {"quantity": "reaction energy", "definition": "The energy of the path's end less that of the surface before the step. It's negative where the step releases energy. The product is the minimum in which this path ends, and may not be the lowest.", "eV": {"r²SCAN+rVV10": 0.83, "rev-vdW-DF2": 0.88, "RPBE": 0.99}, "agreement": "The slab's 2 methods with dispersion agree on the sign, and span 0.05 eV, or 6% of r²SCAN+rVV10's value. RPBE, without dispersion, has the same sign as r²SCAN+rVV10.", "zero_point_term_to_add_eV": {"r²SCAN+rVV10": -0.17}}, {"quantity": "reaction energy to the lowest product found", "definition": "The same equation's energy, to the lowest product of a separate search over sites and conformers, which a learned potential proposed and DFT relaxed. No path to that product was calculated. This case's series take this value. Its route or site, before it relaxed: with the ligand's H brought to an Al atom bonded to several Al. In it C67 is bonded to H72, C66, C68 and Al51; C68 is bonded to C69, C67, Al55, Al50 and Al51; H73 is bonded to Al60, Al56 and Al55.", "eV": {"r²SCAN+rVV10": 0.73, "rev-vdW-DF2": 0.81, "RPBE": 0.94}, "agreement": "The slab's 2 methods with dispersion agree on the sign, and span 0.08 eV, or 11% of r²SCAN+rVV10's value. RPBE, without dispersion, has the same sign as r²SCAN+rVV10."}], "states": {"about": "All of these are r²SCAN+rVV10's, unless a key names another method. An atom's number is its place in the cell, and a bonded neighbour is any atom within about 1.3 times the sum of the covalent radii, which at a saddle can be a mere contact. Energies count from the surface before the step, with any arriving gas far away. An imaginary wavenumber is from DFT's curvature along a direction that the optimiser's model gave, so its size is a lower limit. Stiff vibrations are the harmonic ones above 1300 cm⁻¹, of the atoms around the reacting bonds alone. Bader's charges are left out where their basins were doubtful, and on a slab with covalent bonds between like atoms, where their signs can mislead. Löwdin's are on another scale, and are too positive by the electrons that their orbitals miss, as their mean shows. The dipole is the whole cell's, and is positive where its positive end is on top.", "in_order": [{"state": "the surface before the step", "is": "a minimum", "energy_eV": 0.0, "lengths_Å": {"C66–H71": 1.08, "H71–Al62": 3.0, "C67–Al51": 2.33}, "stiff_vibrations_per_cm": [1332, 1404, 1422, 3165, 3191, 3202, 3208], "bonded_neighbours_Å": {"Al51": "C67 2.33, 9 Al at 2.83 to 3.01", "Al62": "9 Al at 2.78 to 2.86", "C66": "H71 1.08, C65 1.40, C67 1.43", "C67": "H72 1.08, C66 1.43, C68 1.43, Al51 2.33", "H71": "C66 1.08"}, "loewdin_charges_e": {"Al51": 0.2, "Al62": 0.02, "C66": -0.14, "C67": -0.26, "H71": 0.2, "mean of all atoms": 0.05}, "work_function_eV": 3.92, "dipole_e_Å": 0.12}, {"state": "the path's start", "is": "a minimum", "energy_eV": 0.0, "lengths_Å": {"C66–H71": 1.08, "H71–Al62": 2.88, "C67–Al51": 2.46}}, {"state": "the saddle", "is": "a saddle", "energy_eV": 2.07, "lengths_Å": {"C66–H71": 1.74, "H71–Al62": 1.76, "C67–Al51": 2.22}, "imaginary_wavenumber_per_cm": 1136, "stiff_vibrations_per_cm": [1335, 1362, 3144, 3145, 3203], "bonded_neighbours_Å": {"Al51": "C67 2.22, C66 2.50, 9 Al at 2.80 to 2.96", "Al62": "H71 1.76, C66 2.03, 9 Al at 2.75 to 2.96", "C66": "C67 1.45, C65 1.45, Al62 2.03, Al51 2.50, Al50 2.51", "C67": "H72 1.08, C68 1.44, C66 1.45, Al51 2.22", "H71": "Al62 1.76"}, "loewdin_charges_e": {"Al51": 0.25, "Al62": 0.16, "C66": -0.22, "C67": -0.27, "H71": 0.03, "mean of all atoms": 0.05}, "work_function_eV": 3.99, "dipole_e_Å": 0.08, "other_bonds_since_the_reactants": "Al50–C65 and Al62–C66 formed"}, {"state": "the path's end", "is": "a minimum", "energy_eV": 0.83, "lengths_Å": {"C66–H71": 3.1, "H71–Al62": 1.87, "C67–Al51": 2.26}, "stiff_vibrations_per_cm": [1336, 1377, 3139, 3141, 3202], "bonded_neighbours_Å": {"Al51": "C67 2.26, 9 Al at 2.77 to 2.93", "Al62": "H71 1.87, C66 2.01, 9 Al at 2.87 to 2.98", "C66": "C65 1.44, C67 1.44, Al62 2.01", "C67": "H72 1.09, C68 1.43, C66 1.44, Al51 2.26", "H71": "Al62 1.87, Al57 1.90, Al58 1.90"}, "loewdin_charges_e": {"Al51": 0.24, "Al62": 0.33, "C66": -0.26, "C67": -0.24, "H71": -0.11, "mean of all atoms": 0.05}, "work_function_eV": 3.98, "dipole_e_Å": 0.09, "other_bonds_since_the_reactants": "Al50–C65, Al57–H71, Al58–H71 and Al62–C66 formed"}]}, "structures": {"about": "Positions in Å of the reacting groups and the atoms that hold them, with the vacuum along +z. The slab is periodic in its plane, so two bonded atoms may be printed a cell apart. The minima and saddles are r²SCAN+rVV10's.", "the path's start": "Al50 4.23 -0.82 13.07; Al51 2.82 1.64 13.07; Al57 0.00 -3.26 12.90; Al58 -1.41 -0.82 12.90; Al62 1.38 -0.83 12.81; C65 4.34 -0.45 15.51; C66 3.05 0.13 15.52; C67 3.20 1.54 15.50; C68 4.60 1.82 15.60; H71 2.12 -0.41 15.57; H72 2.40 2.25 15.68", "the saddle": "Al50 4.27 -0.83 13.08; Al51 2.83 1.67 13.08; Al57 0.00 -3.28 12.92; Al58 -1.43 -0.80 12.92; Al62 1.31 -0.87 13.06; C65 3.60 -0.88 15.19; C66 2.41 -0.23 14.65; C67 2.45 1.12 15.19; C68 3.55 1.22 16.11; H71 0.91 -1.10 14.76; H72 1.57 1.76 15.25", "the path's end": "Al50 4.29 -0.82 13.03; Al51 2.85 1.68 13.03; Al57 0.01 -3.34 12.90; Al58 -1.48 -0.77 12.90; Al62 1.39 -0.83 13.14; C65 3.67 -0.82 15.20; C66 2.46 -0.21 14.73; C67 2.54 1.15 15.20; C68 3.72 1.31 15.99; H71 -0.11 -1.70 13.84; H72 1.69 1.83 15.23"}, "run_times": ["search for the lowest product with the learned potential PET-MAD and D3(BJ), 2 runs (74 to 75 atoms): 367 to 511 s each on 16 vCPUs (AMD EPYC).", "first guesses at the step's saddles with the learned potential PET-MAD and D3(BJ), 2 runs (74 to 75 atoms): 267 to 368 s each on 16 vCPUs (AMD EPYC).", "relaxations with a learned potential, and not DFT, 2 runs (74 atoms): 19 to 36 s each on one shared H100.", "checks of the proposed structures with the learned potential PET-MAD and D3(BJ), 3 runs (74 to 75 atoms): 24 to 150 s each on 8 vCPUs (AMD EPYC, Intel Xeon).", "r²SCAN+rVV10 relaxation in our DFT code, with the learned potential PET-MAD choosing the steps, 9 runs (64 to 74 atoms): 23 to 136 s each on 16 vCPUs (AMD EPYC, Intel Xeon).", "r²SCAN+rVV10 single point in our DFT code, with a search for lower electronic states, 12 runs (64 to 74 atoms): 84 to 225 s each on 16 vCPUs (AMD EPYC, AMD EPYC 9755, Intel Xeon, Intel Xeon 6975P-C).", "r²SCAN+rVV10 relaxation of a molecule in our DFT code, with the learned potential PET-MAD choosing the steps (11 atoms): 28 s on 8 vCPUs (AMD EPYC).", "r²SCAN+rVV10 single point of a molecule in our DFT code, with a search for lower electronic states (11 atoms): 58 s on 8 vCPUs (AMD EPYC).", "search for the step's paths with the learned potential PET-MAD and D3(BJ) (74 atoms): 1,607 s on 16 vCPUs (AMD EPYC).", "searches for saddles and their ends with a learned potential, and not DFT, 3 runs (74 atoms): 9 to 73 s each on one shared H100.", "turning groups about their bonds, with no energies: 3 s on 4 vCPUs (AMD EPYC).", "r²SCAN+rVV10 search for saddles and their ends in our DFT code, with the learned potential PET-MAD choosing the steps (74 atoms): 6,363 s on 16 vCPUs (Intel Xeon).", "rev-vdW-DF2 single point in our DFT code, with a search for lower electronic states, 2 runs (74 atoms): 115 to 223 s each on 16 vCPUs (AMD EPYC).", "RPBE single point in our DFT code, with a search for lower electronic states, 2 runs (74 atoms): 70 to 115 s each on 16 vCPUs (AMD EPYC, Intel Xeon).", "rev-vdW-DF2 single points on 2 structures in our DFT code, with a search for lower electronic states (74 atoms): 787 s on 16 vCPUs (Intel Xeon).", "RPBE single points on 2 structures in our DFT code, with a search for lower electronic states (74 atoms): 182 s on 16 vCPUs (AMD EPYC).", "r²SCAN+rVV10 force constants by finite differences in our DFT code, 3 runs (74 atoms): 813 to 853 s each on 16 vCPUs (AMD EPYC, Intel Xeon)."]}